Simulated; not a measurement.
{"formula": "MgHfN2", "space_group": "I4_1/amd", "property": "infrared spectrum", "method": {"name": "r²SCAN, from the harmonic vibrations at Γ and the Born charges", "program": "dft", "known_error": "In our tests of r²SCAN on 200 measured infrared and Raman lines of 41 crystals, half of the frequencies were within 1.6% and nine in ten within 7%, soft ones worst, but no intensity was compared with a measurement."}, "notes": ["The lines are at their harmonic, transverse frequencies. Stability away from Γ wasn't calculated. Only some are described one by one, mostly the strongest. Intensities are areas, averaged over directions and for a mole of the formula as it's written. A relative one has the largest as 100, and is null where symmetry forbids the line. Brackets give the direction of the field that is absorbed. Only the main shares of the kinetic energy are given. A line with no motion named may still stretch bonds.", "The values leave out spin–orbit coupling.", "The remaining notes are on the crystal's structure and ground state.", "The gap in r²SCAN is typically 20 to 30% too narrow, by our tests."], "structure": {"origin_choice": 2, "cell": {"a": 4.418, "c": 9.143}, "sites": [["Mg", "4a", 0, 0.75, 0.125], ["Hf", "4b", 0, 0.25, 0.375], ["N", "8e", 0, 0.25, 0.1353]], "relaxed_in": "r²SCAN", "starting_structure": "a calculated one from the Open Quantum Materials Database"}, "values": {"infrared_active_lines": 5, "strongest_line_cm-1": 379, "its_intensity_km_per_mol": 2782, "total_intensity_km_per_mol": 7476, "highest_polar_longitudinal_frequency_cm-1": 723, "lines": [{"frequency_cm-1": 133, "symmetry": "Eg", "relative_intensity": null, "raman_active": true, "kinetic_energy": "Hf 99%"}, {"frequency_cm-1": 207, "symmetry": "A2u (∥ c)", "relative_intensity": 15, "raman_active": false, "kinetic_energy": "Mg 88%", "motion": "stretches Mg–N"}, {"frequency_cm-1": 218, "symmetry": "Eu (⊥ c)", "relative_intensity": 80, "raman_active": false, "kinetic_energy": "N 51%, Mg 27%, Hf 22%", "motion": "stretches Hf–N"}, {"frequency_cm-1": 314, "symmetry": "A2u (∥ c)", "relative_intensity": 61, "raman_active": false, "kinetic_energy": "N 82%, Hf 16%", "motion": "stretches Hf–N"}, {"frequency_cm-1": 379, "symmetry": "Eu (⊥ c)", "relative_intensity": 100, "raman_active": false, "kinetic_energy": "Mg 62%, N 37%", "motion": "stretches Mg–N"}, {"frequency_cm-1": 533, "symmetry": "Eu (⊥ c)", "relative_intensity": 12, "raman_active": false, "kinetic_energy": "N 100%", "motion": "stretches Hf–N and Mg–N"}, {"frequency_cm-1": 576, "symmetry": "B1g", "relative_intensity": null, "raman_active": true, "kinetic_energy": "N 96%", "motion": "stretches Hf–N"}], "all_absorbing_lines_cm-1": [207, 218, 314, 379, 533], "their_relative_intensities": [15, 80, 61, 100, 12]}, "ground_state": {"method": "r²SCAN", "program": "dft", "energy_above_hull_meV_per_atom": 0, "magnetic_order": "none"}, "notes_on_the_results": {"notes": ["By symmetry, the optical modes are A1g + 3B1g + 4Eg, seen in Raman spectra alone; 2A2u + 3Eu, seen in infrared spectra alone; and B2u, seen in neither.", "The Born charges, as means over directions and each element's atoms, are 2.01 for Mg, 5.59 for Hf and −3.80 for N."]}, "run_times": {"this_property": ["r²SCAN DFPT Γ-point phonons, permittivity and Born charges with their ground state (8 atoms, 245 k-points, 480-point k-mesh for the field's response in a reduced basis): 2.2 min on 16 vCPUs (AMD EPYC)."]}}